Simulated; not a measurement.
{"material": "A free film of rock salt (Fm-3m) ZnO with (110) faces, 12 layers of cations thick, at its crystal's own lattice, bare", "series": ["A free film of rock salt (Fm-3m) ZnO with (110) faces, at its crystal's own lattice, bare. What changes is the thickness.", "A free film of a compound in the phase rock salt (Fm-3m) with (110) faces, 12 layers of cations thick, at its crystal's own lattice, bare. What changes is the compound."], "method": "Plane-wave PAW DFT in VASP 6.6.1, with static nuclei and a 600 eV cutoff, on a neutral periodic film of Zn12O12 with 14 Å of vacuum and a dipole correction. It was cut from the crystal's r²SCAN+rVV10 structure (indexed on a cell of 4.259, 4.259 and 4.259 Å at 90.0°, 90.0° and 90.0°), with a face of 3.012 × 4.259 Å at 90.0°. Energies are on a 3×4 k-mesh that is shifted off Γ. Levels are on a 6×4 one with Γ, which can miss a band's edge, and so are HSE06's energies, as differences from r²SCAN+rVV10's. One-shot HSE06 is HSE06's energy and levels on r²SCAN+rVV10's orbitals, without self-consistency. There is no vibrational energy, substrate or electrode. The learned potential PET-MAD, with an electrostatic term of ours, relaxed 129 arrangements of a face on 1 cut between the layers of cations, with the inside held, and then 27 whole films. With its steps, r²SCAN+rVV10 relaxed 3 structures, and this is the lowest that keeps the phase. The others ended +0.06 and +0.13 eV from it. No larger cell was searched, and no other phase unless the film fell into it. Every atom was free, with no symmetry. The other functionals' values are single points on that structure and on its crystal's. By our own marks, a film keeps its phase if at most a twentieth of its middle layers' bonds break, as few are new, and as vectors they lie within 0.35 Å of the crystal's on average. A bond that moves by over 1.2 Å counts as broken.", "known_errors": ["r²SCAN+rVV10's bare surface energies, as means over Wulff shapes, against 17 measured on oxides, nearly all by calorimetry on powders: 28% off on average (our mark is 25%), and 7 are too large in size; the changes between them are 79% off (mark 50%), and 37 of 49 go the right way. This missed our marks. The measurements disagree too: monoclinic ZrO2 has 3.45 J/m² by its heat of solution (Radha et al., 2009), and 1.93 by that of adsorbing water (Drazin and Castro, 2015).", "r²SCAN+rVV10's shifts of the outer atoms, against 18 from diffraction on TiO2, Al2O3, MgO and ZnO: 64% off on average (our mark is 40%), and 12 are too large in size; 16 of 18 have the right sign. This missed our marks.", "The crystals' ionisation energies in HSE06, one-shot or self-consistent, against 9 from photoemission on oxides and GaN: 7% off on average (our mark is 10%), and 3 are too large in size; the changes between them are 71% off (mark 50%), and 24 of 27 go the right way. This missed our marks.", "A search with twice the effort, from another seed, found a lower form, by over 0.02 J/m², in 0 of 40 bare films that keep their phase. The largest gain was 0.00 J/m², or 0% of their mean surface energy.", "The records give the forms so found, but a film with no such start may have missed as much.", "In PBEsol, Quantum ESPRESSO's energies for each area differ from VASP's by 1.1% on average, in 82 of our bare films.", "On average over the 27 of our bare ZnO films that had both, one-shot HSE06 differs from self-consistent HSE06 by 0.4% in the energy for each area, +0.32 eV (+5.0%) in the ionisation energy and +0.09 eV (+3.4%) in the gap."], "thickness_at_the_crystal's_density_nm": 1.81, "r²SCAN+rVV10_phase": "Of the 36 bonds that its middle has as cut, it has broken 0, and it has made 0 new. As vectors they lie 0.01 Å from the crystal's. The coordination there is 6.0. So it keeps its phase.", "energies": {"about": "The film's energy over that of its crystal, for the area of its two faces, so it's their mean.", "surface_energy_J_per_m2": {"r²SCAN+rVV10": 2.019, "r²SCAN": 1.757, "PBEsol": 1.608, "LDA": 1.83, "one-shot HSE06": 1.632, "spread_as_percent_of_the_main_value": 20}, "the_compound's_usual_phase": "wurtzite (P6₃mc)", "the_film's_energy_over_that_phase's_crystal_meV_per_cation": {"r²SCAN+rVV10": 417.4, "r²SCAN": 437.7, "PBEsol": 441.0, "LDA": 460.9, "one-shot HSE06": 474.4}, "its_own_crystal's_part_of_that_meV_per_cation": {"r²SCAN+rVV10": 148.0, "r²SCAN": 203.3, "PBEsol": 226.5, "LDA": 216.6, "one-shot HSE06": 256.7}}, "r²SCAN+rVV10_stress": {"about": "The film's stress beyond its crystal's, as the mean of its two faces. It's positive where a face would shrink, and x is along the cell's first axis.", "surface_stress_N_per_m": {"xx": -2.44, "yy": 6.91, "xy": 0.01}}, "levels_eV": {"the_top's_vacuum_over_the_bottom's": {"r²SCAN+rVV10": 0.0, "r²SCAN": 0.0, "PBEsol": 0.0, "LDA": 0.0}, "about_the_edges": "Against the vacuum beside each face. The film's own edges are its last filled and first empty levels, wherever in the film they lie. The crystal's edges are those of the bulk, placed by the mean potential at the middle layers' cations, so they leave out surface states and confinement.", "the_film's_own_edges": {"r²SCAN+rVV10": {"top": {"ionisation_energy": 5.3, "electron_affinity": 4.7}, "bottom": {"ionisation_energy": 5.3, "electron_affinity": 4.7}, "gap": 0.6}, "one-shot HSE06": {"top": {"ionisation_energy": 6.29, "electron_affinity": 4.45}, "bottom": {"ionisation_energy": 6.29, "electron_affinity": 4.45}, "gap": 1.84}}, "the_crystal's_edges": {"r²SCAN+rVV10": {"top": {"ionisation_energy": 5.66, "electron_affinity": 4.1}, "bottom": {"ionisation_energy": 5.66, "electron_affinity": 4.1}, "gap": 1.56}, "one-shot HSE06": {"top": {"ionisation_energy": 6.67, "electron_affinity": 3.89}, "bottom": {"ionisation_energy": 6.67, "electron_affinity": 3.89}, "gap": 2.78}}}, "r²SCAN+rVV10_structure": {"about": "Coordinations are Hoppe's effective ones, with their weighted bond lengths. An anion's charge is Bader's, with its hydrogens'. A face's anions are those down to 1.2 Å under its outer layer of cations.", "space_group_within_0.05_A": "Pmmn", "its_cut_leaves_two_like_faces": true, "the_crystal": {"coordination": 6.0, "bond_A": 2.13, "bader_charge_e": 1.32, "anions": ["1 O on 6 cations at 2.13 Å, -1.32 e"]}, "layers_of_cations_from_the_top": {"coordination": [3.9, 5.8, 6.0, 6.0, 6.0, 6.0, 6.0, 6.0, 6.0, 6.0, 5.8, 3.9], "bond_A": [2.072, 2.105, 2.133, 2.127, 2.131, 2.13, 2.13, 2.131, 2.127, 2.133, 2.105, 2.072], "bader_charge_e": [1.23, 1.3, 1.32, 1.32, 1.32, 1.32, 1.32, 1.32, 1.32, 1.32, 1.3, 1.23]}, "spacings_between_them_A": [1.29, 1.638, 1.451, 1.536, 1.49, 1.519, 1.49, 1.536, 1.451, 1.638, 1.291], "their_changes_from_the_crystal's_percent": [-14.3, 8.8, -3.7, 2.0, -1.0, 0.9, -1.0, 2.0, -3.7, 8.8, -14.3], "each_face's_anions_and_any_foreign_ones_inside": {"top": ["1 O on 4 cations at 2.08 Å, -1.23 e"], "bottom": ["1 O on 4 cations at 2.08 Å, -1.23 e"]}, "cell_A": [[3.012, 0.0, 0.0], [0.0, 4.259, 0.0], [0.0, 0.0, 30.5]], "fractional_positions": {"O": "0.4969 0.0041 0.7698; 0.9968 0.5042 0.7231; 0.4962 0.0043 0.6725; 0.9966 0.5044 0.6236; 0.4969 0.0044 0.5741; 0.9970 0.5045 0.5247; 0.4968 0.0044 0.4753; 0.9965 0.5043 0.4259; 0.4960 0.0041 0.3764; 0.9956 0.5040 0.3275; 0.4965 0.0037 0.2769; 0.9966 0.5035 0.2302", "Zn": "0.4970 0.5042 0.7677; 0.9970 0.0043 0.7254; 0.4971 0.5045 0.6717; 0.9971 0.0046 0.6241; 0.4974 0.5047 0.5738; 0.9974 0.0047 0.5249; 0.4973 0.5047 0.4751; 0.9972 0.0045 0.4262; 0.4968 0.5043 0.3759; 0.9968 0.0042 0.3283; 0.4968 0.5040 0.2746; 0.9969 0.0039 0.2323"}}, "run_times": ["a crystal's r²SCAN+rVV10 relaxation in VASP, with steps from PET-MAD, 2 runs (2 to 4 atoms): 198 to 283 s each on 8 vCPUs (AMD EPYC).", "a search of the faces with the learned potential PET-MAD, 2 runs (24 atoms): 58 to 70 s each on 16 vCPUs (AMD EPYC, Intel Xeon).", "a film's r²SCAN+rVV10 relaxation in VASP, with steps from PET-MAD, 3 runs (24 atoms): 392 to 1,239 s each on 16 vCPUs (AMD EPYC, Intel Xeon).", "a film's single points in VASP, in r²SCAN+rVV10, r²SCAN, PBEsol and the LDA, with Bader's charges by critic2 (24 atoms): 515 s on 16 vCPUs (Intel Xeon).", "a film's one-shot HSE06 single point in VASP, after one in r²SCAN+rVV10 (24 atoms): 765 s on 16 vCPUs (AMD EPYC).", "a crystal's single points in VASP, in r²SCAN+rVV10, r²SCAN, PBEsol and the LDA, with Bader's charges by critic2, 3 runs (2 to 4 atoms): 131 to 258 s each on 8 vCPUs (AMD EPYC).", "a crystal's one-shot HSE06 single point in VASP, after one in r²SCAN+rVV10, 3 runs (2 to 4 atoms): 216 to 370 s each on 8 vCPUs (AMD EPYC, Intel Xeon)."]}